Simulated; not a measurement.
{"formula": "Mo2SeS3", "space_group": "P3m1", "property": "point defect", "of": {"defect": "F on S's site", "site": ["S", "1a", 0, 0, 0.3682]}, "method": {"name": "HSE06 supercell at one k-point, with the atoms held where r²SCAN+rVV10 left them after a search in PBEsol, and corrected for its size", "program": "VASP 6.6.1, with our DFT code for the band gap and the permittivities, and pydefect 0.10.1 for the correction", "known_error": "Twenty donors' levels were 0.13 eV from measured ones on average, but the eight deeper than 0.1 eV were 0.3 off and the worst 1.2."}, "notes": ["Only the nearest neighbours are listed, so longer bonds may be left out."], "caution": "The crystal's structure or ground state is in some doubt; see the notes after the results.", "values": {"host_band_gap_eV": 1.17, "stable_charges": [1, 0], "further_charges_may_be_stable": true, "transition_levels": [{"charges": "+1/0", "above_valence_band_eV": 0.72, "below_conduction_band_eV": 0.45}]}, "structure": {"cell": {"a": 3.205, "c": 12.595}, "sites": [["Mo", "1a", 0, 0, 0], ["Mo", "1b", "1/3", "2/3", 0.4899], ["Se", "1a", 0, 0, 0.6252], ["S", "1a", 0, 0, 0.3682], ["S", "1b", "1/3", "2/3", 0.1228], ["S", "1b", "1/3", "2/3", 0.8773]], "relaxed_in": "r²SCAN+rVV10", "starting_structure": "a calculated one from the Materials Project"}, "ground_state": {"method": "r²SCAN+rVV10", "program": "our DFT code", "energy_above_hull_meV_per_atom": 7, "magnetic_order": "none"}, "notes_on_the_results": {"notes": ["Charges from +1 to −1 were calculated, in a supercell of 54 atoms whose images lie 9.6 Å apart. There, at one mean-value k-point, away from Γ, VASP relaxed ten defect structures with PBEsol, and then, with r²SCAN+rVV10, the best at each charge that the defect held. A relaxation stops, often at its first step in the second functional, once it is predicted to gain under 4 meV more in the first or 8 meV in the second, and that gain is counted. One that runs out of steps may have up to 50 meV left. The size correction (after Kumagai and Oba) uses a static permittivity of 6.1 to 15.4 by axis. Of three sites it is on the one that is lowest at a charge of +1, by 0.33 and 0.33 eV in PBEsol. Its other charges were started only there, and on another site its levels may differ.", "VASP then ran HSE06 on four of the defect's structures and on the perfect cell, with the atoms held. Those are the states that were stable in r²SCAN or might become so, and the hybrid hasn't tested any other charge. The valence-band top is the perfect cell's highest level, moved by r²SCAN's step from its k-point to the true top, and the gap of 1.2 eV is HSE06's by our DFT code.", "As the Fermi level rises through the gap, the defect's charge goes from +1 to 0. (+1/0) lies 0.72 eV above the valence-band top and 0.45 eV below the conduction-band bottom. No negative state was found to be stable in the gap (but no starting structure put a second electron into the first one's distortion).", "Counting from the valence-band top, the study from r²SCAN+rVV10's energies, in the same gap, has (+1/0) at 0.75 eV. That study's energy at a charge of 0 isn't plain r²SCAN's, whose self-interaction tends to spread a carrier. The trapped electron's energy is taken from its orbital, as calculated in the same structure without that carrier. Not all of that study's levels are settled.", "At a charge of +1, it has 3 Mo at 2.22 Å, where S had 3 Mo at 2.40 Å, and lies 0.3 Å off the site. At a charge of 0, with one unpaired electron and 75% of the atoms' spin on one Mo, it has 2 Mo at 2.16 Å, where S had 3 Mo at 2.40 Å, and lies 0.4 Å off the site.", "With self-interaction taken out, the study in r²SCAN traps an electron 0.42 eV from the conduction-band bottom, at a charge of 0. Methods can differ by half an eV or more on such a carrier, even on one structure.", "The remaining notes are on the crystal's structure and ground state.", "An estimate puts this formula's other structure higher. It rests on a stored DFT result in our DFT code's r²SCAN, shifted by a fit to the scale of our DFT code's r²SCAN+rVV10. Only the shift depends on a structure that a learned potential relaxed.", "At its size, the gap in r²SCAN+rVV10 is typically 20 to 40% too narrow, by our tests, and can be under half the real one."]}, "run_times": {"this_property": ["Our DFT code, r²SCAN single point, 2 runs (6 atoms): 5 s (98 k-points) and 9 s (432 k-points) on 4 vCPUs (Intel Xeon).", "Our DFT code, r²SCAN single point with band energies, 3 runs (6 atoms, 225 k-points): from 6 s (bands at 4 k-points) to 17 s (bands at 179 k-points) on 4 vCPUs, summing to 31 s.", "Our DFT code, HSE06 single point with band energies (6 atoms, 225 k-points, bands at 2 k-points): 55 s on 16 vCPUs (AMD EPYC).", "Our DFT code, HSE06 single point (6 atoms, 225 k-points): 40 s on 16 vCPUs (AMD EPYC).", "Our DFT code, r²SCAN DFPT Γ-point phonons, permittivity and Born charges with their ground state (6 atoms, 225 k-points, 225-point k-mesh for the density and further k-points of its own for the field's response): 19 s on 16 vCPUs (AMD EPYC).", "pydefect, finite-size charge corrections, 15 runs: 2 to 3 s each on 4 vCPUs, summing to 37 s.", "Its runs, timed or not, include those on the perfect crystal, and the semilocal search for the defect's structures."]}}